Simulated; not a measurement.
{"series": "Capture at the (0/-1) level of Be_Ga in zinc-blende GaAs, alone and with a neighbouring defect", "what_changes": "the neighbour", "about": "These values are gathered from the members' own records, and the series may have further members that aren't given here. A pair of members is compared in the methods that have both. The methods disagree on it if two put it in opposite orders, each by more than any stated margin, and it's otherwise too close to tell if one is within that margin. Signs are counted likewise. A percentage is null where the mean size is within the margin. Agreement between methods doesn't show that they're right.", "quantities": [{"quantity": "the level above the valence band, in eV", "methods_and_checks": ["DFT, in supercells of 120 to 224 sites, with the screened hybrid HSE06, r²SCAN with 1/ε∞ of exact exchange (DD-r²SCAN), the middle-range hybrid HISS and plain r²SCAN. Each has its own band edges and its own curves, along the line between the two charges' minima. A small v is a vacancy. HSE06's levels passed their lab check, missing 55 measured ones, mostly in Si, Ge and GaN, by 0.13 eV on average (10% of the gap), while HISS's and r²SCAN's failed it. HSE06's differences within a host missed by 0.14 eV, nearly their own mean size, its only three in oxides were about 0.4 eV too shallow, and no gate oxide or silicon nitride was checked."], "members": [{"member": "Be_Ga–v_As", "note": "-1 is never the stable charge. Its own record has further notes.", "HSE06": 1.11, "DD-r²SCAN": 1.06, "HISS": 1.35, "r²SCAN": 0.83}, {"member": "Be_Ga–Si_As", "note": "Its own record has further notes.", "HISS": 0.32}, {"member": "Be_Ga–Cu_Ga", "note": "Its own record has further notes.", "DD-r²SCAN": 0.18}, {"member": "Be_Ga–Ga_As", "HSE06": 0.36, "DD-r²SCAN": 0.36, "r²SCAN": 0.21}, {"member": "As_Ga–Be_Ga", "HSE06": 1.08, "DD-r²SCAN": 1.05, "HISS": 1.3, "r²SCAN": 0.82}]}, {"quantity": "the mean of the two charges' relaxation energies, in eV", "methods_and_checks": ["DFT, in supercells of 120 to 224 sites, with the screened hybrid HSE06, r²SCAN with 1/ε∞ of exact exchange (DD-r²SCAN), the middle-range hybrid HISS and plain r²SCAN. Each has its own band edges and its own curves, along the line between the two charges' minima. A small v is a vacancy. These missed their lab check: 20 in HSE06, mostly in GaN, were too large by 0.17 eV on average (53% of their mean), as an offset and not a factor, though changes within a host were good to 28%."], "members": [{"member": "Be_Ga–v_As", "note": "-1 is never the stable charge. Its own record has further notes."}, {"member": "Be_Ga–Si_As", "note": "Its own record has further notes. HSE06's rests on an extended curve. In HISS the relaxation energy of Be_Ga–Si_As(0) is from a calculated point that the curves leave out, where the carrier has partly spread."}, {"member": "Be_Ga–Cu_Ga", "note": "Its own record has further notes."}, {"member": "Be_Ga–Ga_As", "note": "DD-r²SCAN's and r²SCAN's rest on an extended curve."}, {"member": "As_Ga–Be_Ga"}]}, {"quantity": "the classical barrier to capturing an electron, in eV, where the level is in the gap and the curves give one under 2.5", "methods_and_checks": ["DFT, in supercells of 120 to 224 sites, with the screened hybrid HSE06, r²SCAN with 1/ε∞ of exact exchange (DD-r²SCAN), the middle-range hybrid HISS and plain r²SCAN. Each has its own band edges and its own curves, along the line between the two charges' minima. A small v is a vacancy. These missed their lab check: half of 16 in HSE06 were 0.12 to 2.3 eV where the measured activation energy is under 0.09, so a high one doesn't show that the real capture is slow."], "members": [{"member": "Be_Ga–v_As", "note": "-1 is never the stable charge. Its own record has further notes.", "DD-r²SCAN": 0.02, "HISS": 0.01, "r²SCAN": 0.06}, {"member": "Be_Ga–Si_As", "note": "Its own record has further notes. HSE06's rests on an extended curve."}, {"member": "Be_Ga–Cu_Ga", "note": "Its own record has further notes. HSE06's is over 2.5."}, {"member": "Be_Ga–Ga_As"}, {"member": "As_Ga–Be_Ga", "HSE06": 0.05, "DD-r²SCAN": 0.07, "r²SCAN": 0.0}]}, {"quantity": "the classical barrier to capturing a hole, in eV, where the level is in the gap and the curves give one under 2.5", "methods_and_checks": ["DFT, in supercells of 120 to 224 sites, with the screened hybrid HSE06, r²SCAN with 1/ε∞ of exact exchange (DD-r²SCAN), the middle-range hybrid HISS and plain r²SCAN. Each has its own band edges and its own curves, along the line between the two charges' minima. A small v is a vacancy. These missed their lab check: half of 16 in HSE06 were 0.12 to 2.3 eV where the measured activation energy is under 0.09, so a high one doesn't show that the real capture is slow."], "members": [{"member": "Be_Ga–v_As", "note": "-1 is never the stable charge. Its own record has further notes. HSE06's is not found, as the level stops moving."}, {"member": "Be_Ga–Si_As", "note": "Its own record has further notes. HSE06's and HISS's rest on an extended curve.", "HSE06": 0.01, "HISS": 0.0}, {"member": "Be_Ga–Cu_Ga", "note": "Its own record has further notes. HSE06's and DD-r²SCAN's rest on an extended curve.", "HSE06": 0.05}, {"member": "Be_Ga–Ga_As", "note": "HSE06's, DD-r²SCAN's, HISS's and r²SCAN's rest on an extended curve.", "HSE06": 0.08, "HISS": 0.09, "r²SCAN": 0.04}, {"member": "As_Ga–Be_Ga", "note": "HSE06's is over 2.5."}]}]}